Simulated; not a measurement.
{"formula": "Zr3Zn3N", "space_group": "Fd-3m", "property": "electric field gradients and quadrupole couplings", "method": {"name": "r²SCAN", "program": "dft", "known_error": "In our tests on 74 crystals, 83 quadrupole couplings of various elements lay typically 10% from the measured ones, and within 25% four times in five, though small ones can be far off."}, "notes": ["The gradients are for atoms at rest. Vzz is the tensor's principal value of largest size. A coupling is the size of eQVzz/h, for the isotope's tabulated quadrupole moment Q (Stone, IAEA, INDC(NDS)-0833, 2021). A site's number counts its element's sites in the structure's order."], "caution": "Some of these results are doubtful; see the notes after them.", "structure": {"origin_choice": 2, "cell": {"a": 12.082}, "sites": [["Zr", "48f", 0.4376, 0.125, 0.125], ["Zn", "16c", 0, 0, 0], ["Zn", "32e", 0.2051, 0.2051, 0.2051], ["N", "16d", 0.5, 0.5, 0.5]], "relaxed_in": "r²SCAN", "starting_structure": "a calculated one from the Materials Project"}, "values": {"sites": {"Zr": {"Vzz_1e21_V_per_m2": -6.35, "asymmetry": 0.32, "isotope": "91Zr", "quadrupole_coupling_size_MHz": 27.0, "highest_NQR_line_MHz": 7.95}, "Zn1": {"Vzz_1e21_V_per_m2": 1.45, "asymmetry": 0.0, "isotope": "67Zn", "quadrupole_coupling_size_MHz": 4.28, "highest_NQR_line_MHz": 1.29}, "Zn2": {"Vzz_1e21_V_per_m2": -1.04, "asymmetry": 0.0, "isotope": "67Zn", "quadrupole_coupling_size_MHz": 3.08, "highest_NQR_line_MHz": 0.923}, "N": {"Vzz_1e21_V_per_m2": -0.56, "asymmetry": 0.0, "Vzz_axis": "along ⟨111⟩", "isotope": "14N", "quadrupole_coupling_size_MHz": 0.276, "highest_NQR_line_MHz": 0.207}}}, "ground_state": {"method": "r²SCAN", "program": "dft", "energy_above_hull_meV_per_atom": 0, "magnetic_order": "none"}, "notes_on_the_results": {"notes": ["By Löwdin's projections, N's p orbital along the axis of Vzz holds 1.41 electrons, and the two across it 1.40 each on average. These counts move charge from anions to cations, so they compare only between sites with like neighbours, and to about 0.03 electron. So small an imbalance says little about the gradient.", "At Zr, Zn1 and Zn2, a coarser mesh of k-points may change the gradient by up to a quarter, or by 0.04 × 10²¹ V/m² where it is small."]}, "run_times": {"this_property": ["r²SCAN single point with electric field gradients (28 atoms, 6×6×6 k-mesh): 6 s on 16 vCPUs (AMD EPYC).", "r²SCAN single point with electric field gradients (28 atoms, 5×5×5 k-mesh): 37 s on 4 vCPUs (Intel Xeon).", "r²SCAN single point (28 atoms, 6×6×6 k-mesh): 9 s on 16 vCPUs (AMD EPYC).", "Together these used 6.5 vCPU-minutes."]}}